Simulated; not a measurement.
{"formula": "Ca3BiN", "space_group": "Pm-3m", "property": "point defect", "of": {"defect": "interstitial Bi"}, "method": {"name": "r²SCAN supercell at one k-point, searched from several starting structures in PBEsol, corrected for its size, and set against HSE06's band edges", "program": "VASP 6.6.1, with our DFT code for the band edges and the permittivity, and pydefect 0.10.1 for the correction", "known_error": "This sort of defect wasn't checked systematically, but donors' levels deeper than 0.1 eV were 0.4 eV from measured ones on average, and anion vacancies' 0.6 eV; formation energies were 0.5 eV off for Schottky and Frenkel pairs, nearly all in halides, and a like calculation of neutral oxygen vacancies was 0.8 eV off."}, "notes": ["N₂ is taken as no richer than at 1000 K and 1 bar, and all else is at 0 K.", "Each charge's spin was chosen at a k-point that splits degenerate levels, and in PBEsol unless another came close there, so a higher one may be the true one. Only its likeliest places were calculated, so a lower one may have been missed. Only the nearest neighbours are listed, so longer bonds may be left out.", "The remaining notes are on the crystal's structure and ground state.", "The ground state's two gaps alone don't show whether spin–orbit coupling has inverted the bands.", "Without spin–orbit coupling, the gap in r²SCAN of a compound of Pb, Bi or Po can be far wider than the real one, as it is in PbTe and Bi₂Te₃.", "With spin–orbit coupling a gap in r²SCAN is usually too narrow, unless the bands are inverted, so it needn't be nearer the real one than the gap without."], "values": {"host_band_gap_eV": 1.05, "stable_charges": [0, -1], "transition_levels": [{"charges": "0/-1", "above_valence_band_eV": 0.2, "below_conduction_band_eV": 0.85}], "formation_energy_with_fermi_level_at_valence_band_top_eV": {"+3": 5.42, "+2": 5.54, "+1": 5.2, "0": 5.04, "-1": 5.24}, "formation_energy_with_fermi_level_in_mid_gap_eV": 4.71, "growth_for_these_energies": {"favours_the_defect": "most", "chemical_potentials_from_elements_at_0_K_eV": {"Bi": -0.3}, "in_equilibrium_with": ["N₂ gas at 1000 K and 1 bar", "solid Ca₅Bi₄ from our own calculations"]}, "opposite_growth": {"chemical_potentials_from_elements_at_0_K_eV": {"Bi": -3.4}, "in_equilibrium_with": ["elemental Ca", "solid Ca₂N from the Materials Project"], "adds_to_formation_energy_eV": 3.09}, "unpaired_electrons": {"0": 1, "-1": 0}, "capture_of_a_carrier": {"charge_before": 0, "captures": "electron", "zero_phonon_line_eV": 0.85, "relaxation_energy_eV": 0.31, "mean_phonon_energy_meV": 39, "huang_rhys_factor": 7.9, "classical_barrier_to_nonradiative_capture_eV": 0.24, "emission_peak_if_radiative_eV": 0.54, "emission_width_at_300_K_eV": 0.33}}, "structure": {"cell": {"a": 4.885}, "sites": [["Ca", "3c", 0, 0.5, 0.5], ["Bi", "1a", 0, 0, 0], ["N", "1b", 0.5, 0.5, 0.5]], "relaxed_in": "r²SCAN", "starting_structure": "a measured one from the Crystallography Open Database"}, "ground_state": {"method": "r²SCAN", "program": "our DFT code", "energy_above_hull_meV_per_atom": 0, "magnetic_order": "none"}, "notes_on_the_results": {"notes": ["Charges from +3 to −3 were calculated, in a supercell of 50 atoms whose images lie 10.9 Å apart. There, at one mean-value k-point, away from Γ, VASP relaxed 32 defect structures with PBEsol, and then, with r²SCAN, the best at each charge that the defect held. A relaxation stops, often at its first step in the second functional, once it is predicted to gain under 4 meV more in the first or 8 meV in the second, and that gain is counted. One that runs out of steps may have up to 50 meV left. The size correction (after Kumagai and Oba) uses a static permittivity of 24.", "Aligned by the mean electrostatic potential, HSE06's valence-band top lies 0.25 eV below r²SCAN's, and its conduction-band bottom 0.10 eV above r²SCAN's, whose gap is 0.70 eV with the supercell's settings. These values leave out spin–orbit coupling, which narrows the ground state's gap by 0.34 eV. Unless it is said below, a deep level stays put while those edges move, so its depth changes by that edge's shift.", "No positive state was found to be stable in the gap (though the crossing (+1/0) lies only 0.15 eV inside the valence band).", "At a charge of −1, it has 1 Bi at 2.79 Å and 4 Ca at 2.93 Å, and one Bi atom has moved 1.4 Å away from it. At a charge of 0, with one unpaired electron and 70% of the atoms' spin on two Bi and two N, it has 1 Bi at 2.76 Å and 4 Ca at 2.90 to 3.00 Å, and one Bi atom has moved 1.4 Å away from it.", "At a charge of +1 it or the atoms near it can rearrange, but the best such structure that was found misses being stable by 0.15 eV where it comes nearest: it has 1 N at 2.38 Å, 2 Ca at 2.78 Å and 2 Bi at 3.02 to 3.07 Å, and 2 Ca atoms have moved 0.9 to 1.0 Å away from it.", "From its element at 0 K, whatever else that would form, it costs 0.31 eV less.", "At a charge of 0 the defect can capture an electron from the conduction-band bottom, which frees 0.85 eV. The atoms then move, by 3.1 amu^½ Å in mass-weighted distance, and give 0.31 eV to phonons, so the emission peaks at 0.54 eV. Of that relaxation, 0.14 eV is the correction for the cell's size, mostly for the ions' polarisation beyond it. The motion and its forces are only those within the cell. By the forces that set off that motion, the phonons' mean energy is 39 meV, and so the Huang–Rhys factor is 7.9. That makes the band 0.26 eV wide at half its height in the cold, and 0.33 eV at 300 K. The two states' parabolas cross 0.24 eV up, which is the classical barrier to capture without light. Any error in HSE06's gap passes into these energies. Stiff modes rule the phonons' mean energy, so the Huang–Rhys factor is a lower bound. In our tests in GaN, this method's emission peaks were 0.15 to 0.9 eV too low."]}, "run_times": {"this_property": ["Our DFT code, HSE06 single point (5 atoms, 128 k-points): 8 s on 16 vCPUs (AMD EPYC).", "Our DFT code, r²SCAN single point with band energies (5 atoms, 256 k-points, bands at 4 k-points): 8 s on 4 vCPUs (Intel Xeon).", "Our DFT code, r²SCAN DFPT Γ-point phonons, permittivity and Born charges with their ground state (5 atoms, 500 k-points, 2,916-point k-mesh for the density and further k-points of its own for the field's response): 59 s on 4 vCPUs (AMD EPYC 9R45).", "pydefect, finite-size charge corrections, 37 runs: 2 to 3 s each on 4 vCPUs, summing to 81 s.", "Its runs, timed or not, include those on the perfect crystal, and any on an element, but not those behind its hull of competing phases."]}}